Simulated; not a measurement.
{"formula": "Fr2CaBr2Cl2", "space_group": "I4/mmm", "property": "band gap", "method": {"name": "HSE06, without phonons or spin–orbit coupling, but for the values that name the coupling", "program": "dft"}, "notes": ["The change that spin–orbit coupling makes to the gap is from HSE06 made self-consistent with it.", "Coordinates of k are in the reciprocal axes of the conventional cell.", "The remaining notes are on the crystal's structure and ground state.", "Nearly all the compounds of Fr from which the hull is built are copies of like elements' compounds, so a missing competing phase is likelier than usual."], "structure": {"cell": {"a": 5.394, "c": 18.174}, "sites": [["Fr", "4e", 0, 0, 0.36], ["Ca", "2a", 0, 0, 0], ["Br", "4e", 0, 0, 0.1587], ["Cl", "4c", 0, 0.5, 0]], "relaxed_in": "r²SCAN+rVV10", "starting_structure": "a guess, made by putting other elements into another crystal's structure, with its cell estimated from like compounds, by learned potentials and a fit to DFT's volumes"}, "values": {"band_gap_eV": 5.67, "gap_type": "indirect", "valence_top_at": "zone-boundary point k = (0.5, 0.5, 0)", "conduction_bottom_at": "Γ", "least_direct_gap_eV": 5.72, "least_direct_gap_at": "Γ", "band_gap_with_spin_orbit_eV": 5.5, "gap_type_with_spin_orbit": "direct, or nearly so", "least_direct_gap_with_spin_orbit_eV": 5.5}, "ground_state": {"method": "r²SCAN+rVV10", "program": "dft", "energy_above_hull_meV_per_atom": 0, "band_gap_eV": 5.03, "band_gap_with_spin_orbit_eV": 4.89, "magnetic_order": "none"}, "notes_on_the_results": {"on_the_method": {"known_error": "In our tests on ten ionic halides to which it gave 4 to 6 eV, HSE06 was 1.1 to 2.6 eV narrower than the measured band gap."}}, "run_times": {"this_property": ["HSE06 single point with band energies, 2 runs (7 atoms): 11 s (25 k-points, bands at 4 k-points) and 12 s (3×3×3 k-mesh, bands at 2 k-points) on 16 vCPUs (Intel Xeon).", "HSE06+SOC single point with band energies (7 atoms, 3×3×3 k-mesh, bands at 2 k-points): 7.4 min on 32 vCPUs (Intel Xeon).", "Together these used 4.1 vCPU-hours."]}}